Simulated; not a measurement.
{"formula": "PbAu2S4", "space_group": "I4_1/a", "property": "relaxed structure and formation energy", "method": {"name": "r²SCAN", "program": "dft", "known_error": "On compounds other than oxides and halides in our tests, it missed measured formation enthalpies by 0.06 eV per atom and volumes by 1.6% on average. Its competing phases and elements may have used any of our builds. Put on one zero, their energies agreed within 0.13 meV per atom in nine of ten, but about one magnetic run in fifty ended in another state."}, "notes": ["A learned potential took the relaxation's first steps, and DFT finished it. No distortion of lower symmetry was looked for, except any that an order of spins or orbitals brings, so the crystal may be unstable against one.", "The values with spin–orbit coupling rest on a further run, with no atom moved. All the others leave it out. In our tests on four compounds of Pb, formation energies lay 0.12 eV per atom below measured enthalpies on average without the coupling, and 0.03 below with it.", "The hull is built from a list of measured and predicted phases of these elements, in the same method. Most of those were relaxed by a learned potential and then loosely by DFT, which in a few left the potential's cell as it was.", "In our tests the cohesive energies of 22 transition metals missed by 0.4 eV per atom on average, and a compound carries its elements' errors in proportion.", "Without spin–orbit coupling, which lowers free atoms of Tl, Pb, Bi and Po, the cohesive energy is too high.", "The formation energy is relative to fcc Pb, fcc Au and orthorhombic S₈.", "Our list of phases has no other structure of this formula, so none was compared.", "Without spin–orbit coupling, the gap in r²SCAN of a compound of Pb, Bi or Po can be far wider than the real one, as it is in PbTe and Bi₂Te₃."], "caution": "Some of these results are doubtful; see the notes after them.", "structure": {"origin_choice": 2, "cell": {"a": 7.188, "c": 12.123}, "sites": [["Pb", "4a", 0, 0.25, 0.125], ["Au", "8d", 0, 0, 0.5], ["S", "16f", 0.1444, 0.0339, 0.3248]], "relaxed_in": "r²SCAN", "before_relaxation": {"source": "a guess, made by putting other elements into another crystal's structure, and relaxing or resizing it with learned potentials", "space_group": "I4_1/a", "origin_choice": 2, "cell": {"a": 7.226, "c": 12.027}, "sites": [["Pb", "4a", 0, 0.25, 0.125], ["Au", "8d", 0, 0, 0.5], ["S", "16f", 0.1459, 0.0351, 0.324]]}}, "values": {"formation_energy_eV_per_atom": -0.251, "energy_above_hull_meV_per_atom": 12, "cohesive_energy_eV_per_atom": 3.32, "band_gap_eV": 0.27, "gap_is_direct": false, "least_direct_gap_eV": 0.49, "density_g_per_cm3": 7.73, "volume_Å3_per_atom": 22.37, "magnetic_order": "none", "formation_energy_with_spin_orbit_eV_per_atom": -0.228, "band_gap_with_spin_orbit_eV": 0.27, "least_direct_gap_with_spin_orbit_eV": 0.51, "dimensions_of_bonding": 3, "is_polar": false, "nearest_neighbours_Å": {"Au–S": 2.36, "Pb–S": 3.05}, "neighbours": {"Pb": "8 S (4 at 3.05 and 4 at 3.06 Å) [distorted PbS₈ triangular dodecahedron]", "Au": "4 S (2 at 2.36 and 2 at 2.38 Å) [AuS₄ square, angles 86 to 94°]", "S": "2 Au at 2.36 and 2.38 Å (113° apart) and 2 Pb at 3.05 and 3.06 Å"}, "shortest_distances_of_other_pairs_Å": {"Au–Au": 3.59}, "lowest_mixture_of_other_formulas": [{"formula": "AuS", "space_group": "C2/m", "share_of_atoms": 0.571, "formation_energy_eV_per_atom": -0.126, "structure_is_from": "our own calculations"}, {"formula": "PbS", "space_group": "Fm-3m", "share_of_atoms": 0.286, "formation_energy_eV_per_atom": -0.666, "structure_is_from": "the Materials Project"}, {"formula": "S", "share_of_atoms": 0.143}], "energy_above_that_mixture_meV_per_atom": 12}, "notes_on_the_results": {"notes": ["With a gap as narrow as this crystal's, r²SCAN can put the wrong valley lowest, as it does in Ge.", "Through its 8 S, Pb shares edges with 4 Pb and 4 Au, and corners with 8 Au. Through its 4 S, Au shares edges with 2 Pb, and corners with 4 Pb and 4 Au (Au–S–Au 113°).", "The relaxed crystal is itself among the listed phases, one built by analogy with a form of PbAu₂O₄.", "No moments survive from a start with parallel spins.", "The band gap is indirect, from a point near k = (0.48, 0.18, 0) to Γ. The least direct gap lies at Γ. Here k is in the reciprocal axes of the conventional cell.", "Spin–orbit coupling changes the gap by at most a third, and on average narrows the direct gaps by under a third of the least one, so the bands are taken not to be inverted by it."]}, "run_times": {"relaxation_and_ground_state": ["The learned potential PET-MAD, first guess at the structure, which DFT may not use (14 atoms): 11 s on 4 vCPUs (Intel Xeon).", "r²SCAN single point, 5 runs (14 atoms): from 9 s (36 k-points, light settings) to 28 s (128 k-points) on 4 vCPUs (Intel Xeon), summing to 90 s.", "r²SCAN relaxation, 2 runs (14 atoms): 6 s (128 k-points, 2 steps) and 7 s (4×4×4 k-mesh, 7 steps) on 16 vCPUs (AMD EPYC).", "r²SCAN single point with band energies (14 atoms, 75 k-points, bands at 81 k-points): 16 s on 16 vCPUs (Intel Xeon).", "r²SCAN single point with band energies (14 atoms, 75 k-points, bands at 13 k-points): 19 s on 4 vCPUs (Intel Xeon).", "r²SCAN+SOC single point with band energies, 2 runs (14 atoms, 36 k-points): 9 s (with a search for the band edges over many further k-points) and 12 s (bands at 10 k-points) on 16 vCPUs.", "Together these used 21 vCPU-minutes."]}}